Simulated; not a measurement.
{"formula": "VRhGa", "space_group": "P6_3/mmc", "property": "relaxed structure and formation energy", "method": {"name": "r²SCAN", "program": "dft", "known_error": "On magnetic metals in our tests, it missed measured formation enthalpies by 0.08 eV per atom and volumes by 2% on average. Its competing phases and elements may have used any of our builds. Put on one zero, their energies agreed within 0.13 meV per atom in nine of ten, but about one magnetic run in fifty ended in another state."}, "notes": ["A learned potential took the relaxation's first steps, and DFT finished it. No distortion of lower symmetry was looked for, except any that an order of spins or orbitals brings, so the crystal may be unstable against one.", "The hull is built from a list of measured and predicted phases of these elements, in the same method. Most of those were relaxed by a learned potential and then loosely by DFT, which in a few left the potential's cell as it was.", "In our tests the cohesive energies of 22 transition metals missed by 0.4 eV per atom on average, and a compound carries its elements' errors in proportion.", "The states at the Fermi level are averaged over about 0.1 eV.", "The formation energy is relative to bcc V, fcc Rh and α-Ga.", "Our list of phases has no other structure of this formula, so none was compared."], "caution": "Some of these results are doubtful; see the notes after them.", "values": {"formation_energy_eV_per_atom": -0.553, "energy_above_hull_meV_per_atom": 4, "cohesive_energy_eV_per_atom": 4.87, "band_gap_eV": 0.0, "states_at_fermi_level_per_eV_per_atom": 0.58, "unenhanced_sommerfeld_coefficient_mJ_per_K2_per_mol_of_atoms": 1.36, "density_g_per_cm3": 8.97, "volume_Å3_per_atom": 13.8, "magnetic_order": "antiferromagnetic", "kind_of_order_is_decided_in_this_method": true, "net_moment_μB_per_formula_unit": 0.0, "dimensions_of_bonding": 3, "is_polar": false, "nearest_neighbours_Å": {"Rh–Ga": 2.51, "V–V": 2.53}, "neighbours": {"V": "2 V at 2.53 Å (180° apart), 6 Rh at 2.81 Å and 6 Ga at 2.81 Å", "Rh": "5 Ga (3 at 2.51 and 2 at 2.53 Å) and 6 V at 2.81 Å", "Ga": "5 Rh (3 at 2.51 and 2 at 2.53 Å) and 6 V at 2.81 Å"}, "shortest_distances_of_other_pairs_Å": {"Rh–Rh": 3.56, "Ga–Ga": 3.56}, "lowest_mixture_of_other_formulas": [{"formula": "V5RhGa2", "space_group": "P-4m2", "share_of_atoms": 0.444, "formation_energy_eV_per_atom": -0.398, "structure_is_by_analogy": true}, {"formula": "RhGa", "space_group": "Pm-3m", "share_of_atoms": 0.333, "formation_energy_eV_per_atom": -0.727, "structure_is_from": "the Materials Project"}, {"formula": "Rh2VGa", "space_group": "I4/mmm", "share_of_atoms": 0.222, "formation_energy_eV_per_atom": -0.622, "structure_is_from": "OQMD"}], "energy_above_that_mixture_meV_per_atom": 4}, "structure": {"cell": {"a": 4.344, "c": 5.065}, "sites": [["V", "2a", 0, 0, 0], ["Rh", "2c", "1/3", "2/3", 0.25], ["Ga", "2d", "1/3", "2/3", 0.75]], "relaxed_in": "r²SCAN", "before_relaxation": {"source": "a calculated one from the Alexandria database", "space_group": "P6_3/mmc", "cell": {"a": 4.375, "c": 5.043}, "sites": [["V", "2a", 0, 0, 0], ["Rh", "2c", "1/3", "2/3", 0.25], ["Ga", "2d", "1/3", "2/3", 0.75]]}}, "notes_on_the_results": {"notes": ["Only some starts reach its moments, and DFT often gives such a metal moments that the real one lacks, so this one's may not be real."]}, "run_times": {"relaxation_and_ground_state": ["The learned potential PET-OMat, first guess at the structure, which DFT may not use (6 atoms): 7 s on 4 vCPUs (Intel Xeon).", "r²SCAN single point, 18 runs: from 6 s (6 atoms, 448 k-points, light settings) to 66 s (12 atoms, 256 k-points, spin-polarised, light settings) on 4 vCPUs (AMD EPYC), summing to 5.6 min.", "r²SCAN relaxation, 5 runs (6 atoms): from 7 s (1,440 k-points, 6 steps) to 11 s (648 k-points, spin-polarised, 6 steps) on 16 vCPUs (AMD EPYC), summing to 45 s.", "r²SCAN single point with band energies (6 atoms, 1,440 k-points, bands at 329 k-points, spin-polarised): 12 s on 16 vCPUs (AMD EPYC).", "Together these used 38 vCPU-minutes."]}}